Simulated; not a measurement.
{"formula": "PbSn3Te4", "space_group": "Cmmm", "property": "effective masses", "method": {"name": "r²SCAN+rVV10 without spin–orbit coupling or phonons, as the bare bands' conductivity masses, averaged over each edge's carriers at 300 K", "program": "The DFT code and BoltzTraP2 26.3.1", "known_error": "In our tests on two lead chalcogenides, of whose gaps spin–orbit coupling takes much, masses without it were about four times the measured ones or more."}, "notes": ["A carrier's mass is the harmonic mean over directions.", "The distance to the next band is the least at one k-point, among the states within 0.1 eV of the edge.", "Coordinates of k are in the reciprocal axes of the conventional cell.", "The remaining notes are on the crystal's structure and ground state.", "Without spin–orbit coupling, the gap in r²SCAN+rVV10 of a compound of Pb, Bi or Po can be far wider than the real one, as it is in PbTe and Bi₂Te₃.", "With spin–orbit coupling a gap in r²SCAN+rVV10 is usually too narrow, so it needn't be nearer the real one than the gap without."], "caution": "Some of these results are doubtful; see the notes after them.", "structure": {"cell": {"a": 9.016, "b": 12.749, "c": 4.507}, "sites": [["Pb", "2a", 0, 0, 0], ["Sn", "2b", 0.5, 0, 0], ["Sn", "4f", 0.25, 0.25, 0.5], ["Te", "4h", 0.2554, 0, 0.5], ["Te", "4i", 0, 0.2526, 0]], "relaxed_in": "r²SCAN+rVV10", "starting_structure": "a calculated one from the Alexandria database"}, "values": {"electron_mass_mₑ": 0.18, "electron_masses_by_direction_mₑ": {"along a": 0.17, "along c": 0.17, "along b": 0.19}, "electron_density_of_states_mass_mₑ": 0.36, "effective_density_of_conduction_states_at_300_K_per_cm3": 5.3e+18, "conduction_bottom_at": "zone-boundary point k = (0, 1, 0.5)", "distance_to_the_next_conduction_band_eV": 0.0, "hole_mass_mₑ": 0.036, "hole_masses_by_direction_mₑ": {"along c": 0.033, "along b": 0.037, "along a": 0.038}, "hole_density_of_states_mass_mₑ": 0.042, "effective_density_of_valence_states_at_300_K_per_cm3": 2.1e+17, "valence_top_at": "Γ", "distance_to_the_next_valence_band_eV": 0.28}, "measured": ["Measured on Pb0.25Sn0.75Te (alloy): hole mass 0.316 m_e (6.5e+20 carriers per cm³, 77 K, electric susceptibility mass, p-type, infrared reflectivity).", "Measured on Pb0.25Sn0.75Te (alloy, NaCl type, Fm-3m): hole mass 0.316 m_e (6.5e+20 carriers per cm³, 77 K, susceptibility mass, p-type, Drude fit, infrared reflectivity)."], "ground_state": {"method": "r²SCAN+rVV10", "program": "dft", "energy_above_hull_meV_per_atom": 5, "magnetic_order": "none"}, "notes_on_the_results": {"notes": ["Spin–orbit coupling, which is left out, takes much of HSE06's gap, so the real masses may be far from these, and even several times lighter.", "The conduction band comes within 0.02 eV of its bottom at Γ too.", "With spin–orbit coupling HSE06 leaves little or no gap, so the real crystal may be a semimetal without these band edges."]}, "run_times": {"this_property": ["r²SCAN+rVV10 single point with band energies (8 atoms, 96 k-points, bands at 48 k-points): 16 s on 4 vCPUs (AMD EPYC).", "r²SCAN+rVV10 single point with band energies, 5 runs (8 atoms, 96 k-points): from 8 s (bands at 253 k-points) to 15 s (bands at 251 k-points) on 16 vCPUs (AMD EPYC), summing to 58 s.", "BoltzTraP2, band interpolation and Boltzmann transport (8 atoms, 8 bands, 775 irreducible k-points): 23 s on 4 vCPUs (Intel Xeon).", "Together these used 18 vCPU-minutes."]}}